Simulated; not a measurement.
{"kind": "the pinning of a ferroelectric domain wall by a point defect", "material": "ZnO", "phase": "wurtzite (P6₃mc), whose non-polar parent has flat hexagonal layers. That phase is assumed, and needn't be the stable one, nor switch in practice", "condition": "on its own relaxed lattice", "wall": "180° wall on (11-20), the armchair inversion boundary", "defect": "Al in place of Zn, with a charge of +1", "site": "at (0.333, 0.667, 0) of the non-polar parent's cell", "method": "Plane-wave PAW DFT at 0 K, with no applied field and no zero-point energy, in our DFT code, whose builds are named with the runs below. The main method is r²SCAN+rVV10, on whose forces the structures were relaxed. The periodic cell has 240 sites and two walls, and is 24 Å long. Its vectors are held at the clean cell's, midway through a step. The defect repeats every 10.4 Å along the wall, one to 116 Å², and every energy is for that area. A uniform background balances its charge, with no correction. Its images make a charged sheet, whose field can attract a wall that is more polarisable than a domain. One wall was put at 6 places, 1.6 Å apart. At each, the defect began on its own site, wherever the switching had carried that, and its diffusion wasn't searched. Deep in a domain the defect lies 7.3 Å or more from either wall. Each time DFT relaxed it, the learned potential PET-MAD then relaxed 11 shaken copies, and DFT tried the lowest other forms that it found, and those from the wall's other places, if any. A wall's stated distance leaves out any slide or lean of under a fifth of a step. At its lowest place, the host's moves and any empty site count from a clean cell whose wall lies only about there, which can shift them by 0.1 Å or more. A climbing elastic band joins each place to the next. It began on the clean wall's path, and on another too where PET-MAD found a lower one from other orders of the moving rows. The wall was held flat, so that all the rows of atoms in one plane reverse together, and PET-MAD proposed the band's steps. A wall that moves row by row meets lower barriers. The values in r²SCAN, PBEsol, LDA and HSE06 are single points on the main method's structures, stretched to each one's own lattice, which tend to agree better than separate relaxations would. Our DFT code's energies are on a shifted 2×2×1 k-mesh, at a cutoff of 540 eV (510 in HSE06). Its search for lower electronic states was on for each of those points, which were closed shells, without spin.", "numerical_checks": "For 55 cases in AlN, GaN and ZnO, a cell of 1.5 or 2 times the area, with longer columns, changed 54 bindings by 0.012 eV on average (7% of their mean size, and 0.15 eV at most, though some under 0.04 eV rose by half or more), and one by 0.22 eV, or 46% (GaN's N vacancy with a charge of +3, which took another form in the wider cell). But the barrier through the defect, less the clean wall's, fell in 46 of the 47 that have one, on average by about 100% of its mean size, and in nine enough to change its sign. For three defects in PbTiO₃, at 2.25 times the area, those two changes were 27% and 87%. For six at HfO₂'s Pbca wall, at twice the area, they were 7% and 104%, and for a charged vacancy the second changed sign. At another of HfO₂'s (010) walls three bindings fell by 8 to 38%, most for a charged vacancy that had held the wall partway through a step. So barriers, and such bindings, hold only for the cell that is named. Other walls of fluorites, and the niobates, hadn't been compared so. In 16 cases VASP's bindings on the same structures differed by 4% on average. Three times as many shaken copies changed none of 15 defects in AlN, HfO₂ and PbTiO₃ by over 1 meV, but shakes can miss a lower form altogether. Only fluorites can have had such starts, and the method says if they did. ", "series": ["The 180° wall on (11-20), the armchair inversion boundary, in ZnO, on its own relaxed lattice, with a defect at (0.333, 0.667, 0) of the non-polar parent's cell, in a supercell of 240 sites, changing the defect"], "lab_check": "No measured barrier or binding energy was found, nor any directly measured wall energy, so those are unchecked. The main method met five of six marks on walls' structure and gap, which were set beforehand. At GaN's (10-10) wall one domain's Ga layers lie 7.5 pm along c from the other's N layers, against a measured 8 ± 1 (7% less), and the wall expands by 4.7 pm, against 0 ± 4, which is the miss (1.7% of the planes' spacing; Labat et al., doi:10.1021/acsnano.5b03857). That plane is lower than (11-20), as is seen. The gap there is unchanged within 0.4%, where luminescence suggests a fall of 0.55% (arXiv:1607.04036). That met its mark only barely, so small changes of a gap shouldn't be trusted. In GaN with 31% Sc, the steps between facing columns are 2% larger for the metals, and 15% smaller for N, than those imaged in a film that its authors modelled at that share (arXiv:2312.08645).", "frame": "The wall lies in the xy plane, with the domain A above it and B below, and a step moves it upwards, so that B grows. From the non-polar parent, A's cations are shifted against its anions towards +x, and B's towards −x, and at a 90° wall both towards +z as well. A row is a line of atoms along x.", "meanings": "The binding energy is how far the lowest of the wall's places lies below the defect deep in the domain that it prefers. It's about zero or negative for a defect that repels the wall. The highest climb is the largest rise from any place to a later one as the wall passes, where steps beyond those calculated are taken to have the clean barrier.", "binding_energy_eV": {"r²SCAN+rVV10": 0.053, "r²SCAN": 0.052, "PBEsol": 0.049, "LDA": 0.051, "HSE06": 0.049}, "energy_deep_in_B_less_that_deep_in_A_eV": {"r²SCAN+rVV10": 0.0, "r²SCAN": 0.0, "PBEsol": 0.0, "LDA": 0.0, "HSE06": 0.001}, "clean_wall's_barrier_eV": {"r²SCAN+rVV10": 0.975, "r²SCAN": 0.966, "PBEsol": 0.956, "LDA": 1.039, "HSE06": 0.965}, "barrier_of_the_step_through_the_defect_upwards_and_downwards_eV": {"r²SCAN+rVV10": [1.122, 1.121], "r²SCAN": [1.115, 1.115], "PBEsol": [1.025, 1.025], "LDA": [1.094, 1.093], "HSE06": [1.12, 1.119]}, "highest_climb_to_pass_the_defect_upwards_and_downwards_eV": {"r²SCAN+rVV10": [1.14, 1.141], "r²SCAN": [1.129, 1.13], "PBEsol": [1.034, 1.035], "LDA": [1.106, 1.106], "HSE06": [1.123, 1.123]}, "agreement": "The methods agree on the sign of the defect's binding energy to the wall, and span 8% of the largest value. The methods agree on the sign of the barrier of the step through the defect, as the mean of its two directions, less the clean wall's, and span 65% of the largest value. The methods agree on the sign of the highest climb to pass the defect, in the harder direction, less the clean wall's barrier, and span 60% of the largest value.", "as_the_wall_passes": {"states": ["defect deep in A", "wall 4.0 Å below the defect", "top of band 1", "wall 2.4 Å below the defect", "top of band 2", "wall 0.8 Å below the defect", "top of band 3", "wall 0.8 Å above the defect", "top of band 4", "wall 2.4 Å above the defect", "top of band 5", "wall 4.0 Å above the defect", "defect deep in B"], "energies_eV": {"r²SCAN+rVV10": [0.0, 0.009, 0.925, -0.053, 0.827, -0.034, 1.088, -0.034, 0.827, -0.053, 0.924, 0.008, 0.0], "r²SCAN": [0.0, 0.009, 0.917, -0.052, 0.82, -0.038, 1.077, -0.038, 0.821, -0.052, 0.917, 0.008, 0.0], "PBEsol": [0.0, 0.008, 0.908, -0.049, 0.814, -0.039, 0.986, -0.039, 0.814, -0.049, 0.907, 0.008, 0.0], "LDA": [0.0, 0.009, 0.988, -0.051, 0.889, -0.039, 1.055, -0.038, 0.888, -0.051, 0.987, 0.008, 0.0], "HSE06": [0.0, 0.009, 0.923, -0.049, 0.829, -0.046, 1.074, -0.045, 0.83, -0.049, 0.922, 0.009, 0.001]}}, "in_r²SCAN+rVV10": {"clean_wall_energy_mJ_per_m2": 213, "single_domain": {"lattice_Å": {"a": 3.226, "c": 5.195}, "change_of_polarisation_as_the_wall_passes_by_Berry_phases_µC_per_cm2": 170.3}, "deep_in_A": {"Al in place of Zn": {"distances_to_the_nearest_counter_ions_Å": [1.79, 1.79, 1.79, 1.79, 3.21], "Bader_charge": 2.56}, "furthest_move_of_a_host_atom": "O, by 0.19 Å"}, "deep_in_B": {"Al in place of Zn": {"distances_to_the_nearest_counter_ions_Å": [1.79, 1.79, 1.79, 1.79, 3.21], "Bader_charge": 2.56}, "furthest_move_of_a_host_atom": "O, by 0.19 Å"}, "at_the_lowest_of_the_wall's_places": {"Al in place of Zn": {"distances_to_the_nearest_counter_ions_Å": [1.78, 1.79, 1.79, 1.79, 3.22], "Bader_charge": 2.56}, "furthest_move_of_a_host_atom": "O, by 0.19 Å"}}, "from_the_last_filled_level_to_the_first_empty_one_on_the_k-mesh_deep_in_A_deep_in_B_and_at_the_lowest_place_eV": {"about": "The charged sheet bends the bands across this cell, which can narrow these by 1 eV or more, and in a squat cell its images can widen them. So they're neither the crystal's gap nor a lone defect's level.", "r²SCAN+rVV10": [1.81, 1.81, 1.8], "HSE06": [3.02, 3.02, 3.01], "with_the_walls_and_no_defect": {"r²SCAN+rVV10": 1.92, "HSE06": 3.17}}, "structure_in_r²SCAN+rVV10": {"about": "The atoms within 3.9 Å of the defect at the lowest of the wall's places, in Å from it.", "atoms": ["Al 0.000 0.000 0.000", "O 0.566 -0.848 1.454", "O 0.574 1.691 -0.009", "O 0.569 -0.846 -1.469", "O -1.790 0.000 -0.009", "Zn -2.543 -0.957 1.590", "Zn 0.061 -2.769 1.575", "Zn 2.600 1.852 -0.005", "Zn -2.594 1.860 -0.004", "Zn 2.598 -0.939 -1.623", "Zn -2.599 -0.941 -1.629", "O 3.217 -0.005 -0.012", "Zn -0.002 -2.793 -1.615", "Zn 0.051 2.810 1.586", "Zn -0.002 0.010 -3.235", "Zn -0.005 2.793 -1.633", "Zn 2.674 -0.953 1.591", "Zn 0.652 0.019 3.306", "O -1.957 -2.786 1.578", "O -1.966 2.781 1.582", "O -1.965 2.775 -1.613", "O 0.638 1.855 -3.216", "O -1.964 -0.002 -3.214", "O -1.963 -2.787 -1.610", "O 0.647 -3.717 -0.014", "O 0.096 1.859 3.288"]}, "run_times": ["r²SCAN+rVV10 relaxation of the unit cell in our DFT code, with starts or steps proposed by the learned potential PET-MAD, and its Berry phases (4 atoms): 22 s on 8 vCPUs (AMD EPYC).", "r²SCAN+rVV10 relaxations and elastic bands of a clean wall in our DFT code, with starts or steps proposed by the learned potential PET-MAD (60 atoms): 844 s on 8 vCPUs (AMD EPYC).", "r²SCAN+rVV10 single points in our DFT code, with a search for lower electronic states (60 atoms): 84 s on 8 vCPUs (AMD EPYC).", "r²SCAN+rVV10 relaxations and elastic bands of the clean wall in the defect's cell, in our DFT code, with starts or steps proposed by the learned potential PET-MAD (240 atoms): 7,492 s on 32 vCPUs (AMD EPYC 9755).", "r²SCAN+rVV10 relaxations of the defect with the wall at one place, in our DFT code, with starts or steps proposed by the learned potential PET-MAD, 8 runs (240 atoms): 151 to 368 s each on 16 vCPUs (AMD EPYC, Intel Xeon).", "r²SCAN+rVV10 relaxations in our DFT code, where the defect's forms at the wall's places differed, from each other's: 5 s on 16 vCPUs (AMD EPYC).", "r²SCAN+rVV10 elastic bands of one step of the wall, in our DFT code, with starts or steps proposed by the learned potential PET-MAD, 5 runs (240 atoms): 2,448 to 5,451 s each on 16 vCPUs (AMD EPYC, Intel Xeon).", "r²SCAN+rVV10 single points in our DFT code, with a search for lower electronic states, 2 runs (240 atoms): 507 to 3,322 s each on 16 vCPUs (AMD EPYC, Intel Xeon).", "r²SCAN relaxation of the unit cell in our DFT code, with starts or steps proposed by the learned potential PET-MAD, and its Berry phases (4 atoms): 23 s on 8 vCPUs (AMD EPYC).", "r²SCAN single points in our DFT code, with a search for lower electronic states, 2 runs (240 atoms): 753 to 1,023 s each on 16 vCPUs (Intel Xeon).", "PBEsol relaxation of the unit cell in our DFT code, with starts or steps proposed by the learned potential PET-MAD, and its Berry phases (4 atoms): 19 s on 8 vCPUs (AMD EPYC).", "PBEsol single points in our DFT code, with a search for lower electronic states, 2 runs (240 atoms): 450 to 769 s each on 16 vCPUs (Intel Xeon).", "LDA relaxation of the unit cell in our DFT code, with starts or steps proposed by the learned potential PET-MAD, and its Berry phases (4 atoms): 22 s on 8 vCPUs (AMD EPYC).", "LDA single points in our DFT code, with a search for lower electronic states, 2 runs (240 atoms): 348 to 720 s each on 16 vCPUs (AMD EPYC).", "HSE06 relaxation of the unit cell in our DFT code, with starts or steps proposed by the learned potential PET-MAD (4 atoms): 25 s on 8 vCPUs (AMD EPYC).", "HSE06 single points in our DFT code, with a search for lower electronic states, 2 runs (240 atoms): 8,762 to 15,382 s each on 32 vCPUs (Intel Xeon)."]}